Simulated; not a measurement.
{"fragment": "SiF3", "formula": "SiF3", "face": "NbSi₂(10-12)", "about": "Part of a network of reactions for the thermal atomic layer deposition of NbSi2 on itself. The slab was cut from the crystal at rev-vdW-DF2's lattice (a = 4.810, c = 6.607 Å), and is 7.6 Å thick, with its lowest 52% of atoms held and Si outermost. In rev-vdW-DF2 it had the lowest surface energy, by only 1 to 3%, of 24 endings of 6 low-index faces that aren't polar, each in its smallest cell, at chemical potentials midway between those of the film's equilibria with its two neighbouring solids. In rev-vdW-DF2's tests of this slab with Cl, CO and an adatom, a finer k-mesh than the energies' moved an energy of adsorption by up to 0.006 eV (0.5%), a wider cell (where the site was the same) by 0.01 eV (1.0%), and more held layers by 0.03 eV (2.5%), where the percentages are of those energies' mean size.", "method": "Plane-wave PAW DFT. rev-vdW-DF2 made the structures and vibrations, from starts that learned potentials proposed, and r²SCAN+rVV10, optB88-vdW and RPBE are single points on those structures. optB88-vdW is close kin to rev-vdW-DF2, so their agreement shows little, and RPBE has no dispersion, so it binds large fragments too weakly. A star marks what is adsorbed. Each fragment is alone in its cell on a clean face, where a film that grows is crowded and rough. Energies are electronic, with no zero-point energy unless they say so. The slab is Nb27Si60, with its lowest 45 atoms held, in a cell of 1.53 nm² by 22.5 Å, with a dipole correction. Its k-mesh is 2×2 shifted for structures and 3×3 shifted for energies, which are extrapolated from a Gaussian smearing of 0.2 eV. Each energy had a search for lower electronic states. rev-vdW-DF2's also tested for a magnet, and the other methods have spin only where it found one. Free molecules and solids were relaxed in rev-vdW-DF2 too, in cells and meshes of their own, and each method has one cutoff for them and the slab. Atoms count as bonded within 1.22 times the sum of their covalent radii plus 0.1 Å, and hollows of different stacking aren't told apart. Wavenumbers are with the slab held still, so by the reduced mass the stretch of a bond to one of its atoms is too low, by up to about half where that atom is much the lighter.", "search": "The learned potential PET-MAD relaxed 56 starts, which were made by docking it at random sites. It then tried 32 changes to the lowest. Another learned potential relaxed 96 more starts. DFT relaxed 5 of the proposed structures.", "known_errors": ["Against 9 binding energies of H, O and small molecules on Ru, Rh and Ir, derived from measurements, the mean absolute error was 0.33 eV (29% of the mean size) in rev-vdW-DF2, 0.49 (43%) in r²SCAN+rVV10, 0.33 (29%) in optB88-vdW and 0.29 (25%) in RPBE. In rev-vdW-DF2, all of them were too strong. RPBE's error is mostly that of NH₃ and two alkanes, which it binds too weakly or not at all. In rev-vdW-DF2, 7 differences between them of over 0.2 eV (0.61 on average) were 25% off, and 100% had the right sign. So rev-vdW-DF2 missed our pass mark (0.2 eV and 25%, with differences under 50% off and 85% right in sign). Trends between faces are barely tested. No measured case had a halogen, a precursor or a large ligand, or was on Mo or a compound.", "A random 75 early fragments were searched again, about three times as hard and from another seed. In rev-vdW-DF2 that found a state over 0.1 eV lower (3% of a mean formation energy) in 6 of them, by at most 0.8 eV. The larger ones among them had had about 50 to 65 starts on PET-MAD, where later ones have 112."], "first_starts_that_became_something_else_on_PET-MAD": {"SiF2* + F*": 1}, "formation_energy_eV": {"reaction": "3 HF(g) + SiH4(g) → SiF3* + 3.5 H2(g)", "rev-vdW-DF2": -4.42, "r²SCAN+rVV10": -4.67, "optB88-vdW": -4.58, "RPBE": -3.57, "range": "1.10 eV, 26% of their mean size (0.25 eV without RPBE)", "signs": "agree"}, "in_rev-vdW-DF2": {"bonded": "Si to 1 Nb", "bonds_to_the_slab_Å": {"Si2–Nb(s)": [2.65]}, "own_bonds_Å": {"F1–Si2": 1.62, "Si2–F3": 1.61, "Si2–F4": 1.62}, "bader_charge_e": -0.4, "bader_charges_e": {"F1": -0.86, "Si2": 2.19, "F3": -0.87, "F4": -0.86}, "work_function_eV": {"clean": 4.98, "with_it": 5.56}, "d_band_centre_of_the_bonded_atoms_when_clean_eV": 0.64, "largest_move_of_a_slab_atom_Å": 0.08, "wavenumbers_cm-1": "27 39 47 138 145 152 285 293 407 750 830 839", "poses_and_their_eV_above_it_on_the_structures_mesh": [["Si to 1 Nb", 0.0], ["Si to 1 Si", 0.05], ["Si to 1 Nb", 0.17], ["Si to 1 Nb and 1 Si; F to 1 Nb", 0.24]], "structure_Å": "F1 0.00 0.00 2.68; Si2 -1.33 -0.50 1.90; F3 -2.49 0.44 2.51; F4 -1.60 -1.95 2.57; Nb(s) -1.06 -0.43 -0.74"}, "run_times": ["a search for a fragment's poses with the learned potential PET-MAD (91 atoms): 192 s on 16 vCPUs (AMD EPYC).", "relaxations with a learned potential, and not DFT (91 atoms): 13 s on one shared H100.", "rev-vdW-DF2 relaxation of a slab, 6 runs (87 to 91 atoms): 33 to 122 s each on 16 vCPUs (AMD EPYC).", "rev-vdW-DF2 single point on a slab, with a search for lower electronic states, 4 runs (87 to 91 atoms): 16 to 177 s each on 16 vCPUs (AMD EPYC).", "r²SCAN+rVV10 single point on a slab, with a search for lower electronic states, 2 runs (87 to 91 atoms): 96 to 126 s each on 16 vCPUs (AMD EPYC).", "optB88-vdW single point on a slab, with a search for lower electronic states, 2 runs (87 to 91 atoms): 36 s each on 16 vCPUs (AMD EPYC).", "RPBE single point on a slab, with a search for lower electronic states, 2 runs (87 to 91 atoms): 28 to 31 s each on 16 vCPUs (AMD EPYC).", "rev-vdW-DF2 force constants of an adsorbate by finite differences in the DFT code (91 atoms): 228 s on 16 vCPUs (AMD EPYC)."]}